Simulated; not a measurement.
{"formula": "RbPbSb", "space_group": "Pnma", "property": "Bader charges", "method": {"name": "r²SCAN+rVV10, with Bader's analysis of the density", "program": "our DFT code", "known_error": "In our tests on over 100 crystals, our DFT code's and VASP's mean charges of an element differed by 0.01 e in the median, and by about 0.3 e at most, in perchlorates, where our DFT code's match a calculation with all the electrons."}, "notes": ["A Bader charge is not an oxidation state: in a salt it's usually smaller, and in an alloy it also counts how the atoms share the space.", "Our own script averages the atoms' charges, and gives any maximum of the density on a bond between two like atoms of a non-metal or metalloid to those atoms.", "The values leave out spin–orbit coupling.", "The remaining notes are on the crystal's structure and ground state.", "The ground state's two gaps alone don't show whether spin–orbit coupling has inverted the bands.", "Without spin–orbit coupling, the gap in r²SCAN+rVV10 of a compound of Pb, Bi or Po can be far wider than the real one, as it is in PbTe and Bi₂Te₃.", "With spin–orbit coupling a gap in r²SCAN+rVV10 is usually too narrow, unless the bands are inverted, so it needn't be nearer the real one than the gap without."], "values": {"mean_charges_e": {"Rb": 0.75, "Pb": 0.15, "Sb": -0.89}, "mean_basin_volumes_Å3": {"Rb": 30.3, "Pb": 37.4, "Sb": 47.7}}, "structure": {"cell": {"a": 8.597, "b": 4.786, "c": 11.212}, "sites": [["Rb", "4c", 0.0197, 0.25, 0.1871], ["Pb", "4c", 0.148, 0.25, 0.5713], ["Sb", "4c", 0.2904, 0.25, 0.9068]], "relaxed_in": "r²SCAN+rVV10", "starting_structure": "a calculated one from the Alexandria database"}, "ground_state": {"method": "r²SCAN+rVV10", "program": "our DFT code", "energy_above_hull_meV_per_atom": 0, "magnetic_order": "none"}, "run_times": {"this_property": ["Our DFT code, r²SCAN+rVV10 single point with Bader charges (12 atoms, 96 k-points): 77 s on 4 vCPUs (Intel Xeon)."]}}